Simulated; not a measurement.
{"formula": "MgBeSn2As4", "space_group": "I-4", "property": "Raman spectrum", "method": {"name": "harmonic modes at Γ, from force constants by displacements in r²SCAN+rVV10, and Born charges and Raman tensors by perturbation theory in r²SCAN, with Placzek's formula for a powder's areas at 532 nm and 300 K, off resonance", "program": "The DFT code, with our own scripts for the modes, their symmetries and their areas", "known_error": "In our tests on 40 insulators, half of 110 measured Raman lines were met within 1.4%, and nine in ten within 7%; the line of largest area was the one that is measured strongest in 8 of 10 crystals (whose spectra we took from memory), and no efficiency was set against a measured one."}, "notes": ["Strongest means of largest area. Widths aren't calculated, and a narrow line may stand taller.", "Only a few kinds of bond are examined in naming a mode's motion, so it may also stretch others.", "Stability away from Γ wasn't calculated.", "The values leave out spin–orbit coupling.", "The remaining notes are on the crystal's structure and ground state.", "With spin–orbit coupling a gap in r²SCAN+rVV10 is usually too narrow, so it needn't be nearer the real one than the gap without."], "caution": "Some of these results are doubtful; see the notes after them.", "values": {"lines_allowed_by_symmetry": 15, "strongest_line_cm-1": 176, "strongest_line_percent_of_area": 28, "strongest_line_efficiency_1e-9_per_cm_per_sr": 13000, "total_efficiency_1e-9_per_cm_per_sr": 45000, "lines": [{"frequency_cm-1": 72, "symmetry": "E", "area_percent_of_strongest": 6, "kinetic_energy_and_motion": "Sn 50%, As 45%"}, {"frequency_cm-1": 99, "symmetry": "B", "area_percent_of_strongest": 3, "kinetic_energy_and_motion": "As 47%, Sn 39%"}, {"frequency_cm-1": 104, "symmetry": "B", "area_percent_of_strongest": 40, "kinetic_energy_and_motion": "As 50%, Sn 43%"}, {"frequency_cm-1": 111, "symmetry": "E", "area_percent_of_strongest": 38, "kinetic_energy_and_motion": "As 68%, Sn 19%"}, {"frequency_cm-1": 176, "symmetry": "A", "area_percent_of_strongest": 100, "kinetic_energy_and_motion": "As 100%; stretches Sn–As"}, {"frequency_cm-1": 184, "symmetry": "A", "area_percent_of_strongest": 7, "kinetic_energy_and_motion": "As 100%; turns BeAs₄ groups"}, {"frequency_cm-1": 202, "symmetry": "A", "area_percent_of_strongest": 17, "kinetic_energy_and_motion": "As 100%"}, {"frequency_cm-1": 209, "symmetry": "E", "area_percent_of_strongest": 5, "kinetic_energy_and_motion": "Sn 52%, As 45%; stretches Sn–As"}, {"frequency_cm-1": 212, "symmetry": "B", "area_percent_of_strongest": 21, "kinetic_energy_and_motion": "As 62%, Sn 37%; bends BeAs₄ groups"}, {"frequency_cm-1": 224, "symmetry": "E", "area_percent_of_strongest": 21, "kinetic_energy_and_motion": "As 61%, Sn 38%; stretches Sn–As"}, {"frequency_cm-1": 229, "symmetry": "B", "area_percent_of_strongest": 17, "kinetic_energy_and_motion": "As 59%, Sn 39%; stretches Sn–As"}, {"frequency_cm-1": 298, "symmetry": "E", "area_percent_of_strongest": 10, "kinetic_energy_and_motion": "Mg 77%, As 22%; stretches Mg–As"}, {"frequency_cm-1": 327, "symmetry": "B", "area_percent_of_strongest": 2, "kinetic_energy_and_motion": "Mg 77%, As 22%; stretches Mg–As"}, {"frequency_cm-1": 443, "symmetry": "E", "area_percent_of_strongest": 64, "kinetic_energy_and_motion": "Be 93%; stretches Be–As antisymmetrically"}, {"frequency_cm-1": 488, "symmetry": "B", "area_percent_of_strongest": 14, "kinetic_energy_and_motion": "Be 93%; stretches Be–As antisymmetrically"}], "optical_modes_by_where_symmetry_allows_them": {"Raman": "3A", "Raman and infrared": "6B + 6E"}, "mean_electronic_permittivity": 10.96}, "structure": {"cell": {"a": 5.787, "c": 11.729}, "sites": [["Mg", "2a", 0, 0, 0], ["Be", "2c", 0, 0.5, 0.25], ["Sn", "2b", 0, 0, 0.5], ["Sn", "2d", 0, 0.5, 0.75], ["As", "8g", 0.2217, 0.273, 0.1341]], "relaxed_in": "r²SCAN+rVV10", "starting_structure": "a calculated one from the Open Quantum Materials Database"}, "ground_state": {"method": "r²SCAN+rVV10", "program": "dft", "energy_above_hull_meV_per_atom": 23, "magnetic_order": "none"}, "notes_on_the_results": {"notes": ["In the vibration at 176 cm⁻¹, with the largest move of an atom taken as 0.1 Å, the first-order changes of length include +0.07 Å for Be–As (2.28 Å long) and −0.09 to 0.00 Å for Sn–As (2.61 to 2.63 Å long, and changing most at 2.63).", "With a least direct gap of only 0.92 eV in r²SCAN+rVV10, the Raman strengths are rough, and in our test a gap of 1.2 eV gave ZnO the wrong strongest line. They grow fast as a gap narrows, so any error in the gap shows in them, and a laser of 2.33 eV that is near the real gap, or above it, gives other strengths, by resonance.", "Polar modes are given at their transverse frequencies, with only the Raman area that is scattered within about 15 cm⁻¹ of those. Their longitudinal and oblique waves scatter at other frequencies, up to 494 cm⁻¹, and are left out of the lines, the total and the shares.", "The remaining notes are on the crystal's structure and ground state.", "At its size, the gap in r²SCAN+rVV10 is typically 20 to 40% too narrow, by our tests, and can be under half the real one."]}, "run_times": {"this_property": ["r²SCAN+rVV10 finite-difference Γ-point phonons with their ground state (8 atoms, 128 k-points): 84 s on 16 vCPUs (AMD EPYC).", "r²SCAN DFPT permittivity and Born charges with their ground state (8 atoms, 128 k-points, 9×9×9 k-mesh for the density and further k-points of its own for the field's response): 2.8 min on 4 vCPUs (AMD EPYC 9R45).", "r²SCAN DFPT Raman tensors and χ⁽²⁾ with their ground state (8 atoms, 4×4×4 k-mesh, 11×11×11 k-mesh for the density and further k-points of its own for the field's response): 14 min on 16 vCPUs (AMD EPYC).", "Together these used 4.3 vCPU-hours."]}}